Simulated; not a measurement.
{"formula": "Ti8CN3", "space_group": "C2/m", "property": "orbital make-up of the electronic states", "method": {"name": "r²SCAN, with Löwdin's projections of the states", "program": "our DFT code", "known_error": "In our tests on 61 crystals, our DFT code and VASP agreed within 0.05 eV on a centre and 1 point on a share nine times in ten, but another choice of orbitals often changes a share by 10 to 60% of itself, and typically moves a centre by 0.1 eV, or by 0.3 for an early metal's d and 0.7 for a metal's p."}, "notes": ["Our DFT code projects the states on free atoms' orbitals, made orthogonal by Löwdin's method, and our own script averages over energy, so counts and shares are approximate.", "A shell's centre is the mean energy of the middle 80% of its filled states, over all its element's atoms, and its marks are the means around their 10% and 90% points. Its count includes its share of the bonds, so a formally empty shell has one too.", "What a shell has below the lowest energy that is counted, as in the 2s bands of N, O and F, is left out, so its count can be short.", "Energies are from the Fermi level, and states are counted down to −12 eV. A shell may have gaps between its marks, so its centre is a mean and needn't be a level. Weight in a distant band can pull a mark far out, and the centre too.", "Densities of states are of both spins, and are converged to about 5%, except beside narrow peaks and in dips. Those at the Fermi level are averaged over about 0.1 eV, so beside a steep edge they take in its tail.", "The rest of the states lies in shells that aren't named, such as most elements' outer s, or in no orbital, as between the atoms. Most metals' empty p shells aren't projected on, so their neighbours' counts and shares take in part of that weight."], "caution": "The crystal's structure or ground state is in some doubt; see the notes after the results.", "values": {"filled_shells": {"Ti 3d": {"electrons_per_atom": 2.7, "centre_eV": -1.97, "lower_mark_eV": -5.5, "upper_mark_eV": -0.3}, "C 2p": {"electrons_per_atom": 3.4, "centre_eV": -3.58, "lower_mark_eV": -5.1, "upper_mark_eV": -2.3}, "N 2p": {"electrons_per_atom": 4.2, "centre_eV": -5.23, "lower_mark_eV": -6.2, "upper_mark_eV": -3.8}}, "states_at_the_fermi_level_per_eV_per_atom": 0.61, "mean_states_per_eV_per_atom_in_ranges_from_the_fermi_level": {"−1.5 to 0 eV": 0.82, "−0.3 to 0 eV": 0.73, "0 to 0.3 eV": 0.72, "0 to 1.5 eV": 0.55}, "shares_at_the_fermi_level_percent": {"Ti 3d": 89, "N 2p": 2, "C 2p": 1, "the rest": 8}, "states_at_the_fermi_level_per_eV_per_atom_of_its_element": {"Ti 3d": 0.81, "C 2p": 0.095, "N 2p": 0.057}}, "structure": {"cell": {"a": 9.617, "b": 6.013, "c": 7.092, "beta": 132.74}, "sites": [["Ti", "4i", 0.2124, 0, 0.6663], ["Ti", "4i", 0.2895, 0, 0.3356], ["Ti", "8j", 0.0382, 0.2514, 0.8325], ["C", "2a", 0, 0, 0], ["N", "2b", 0, 0.5, 0], ["N", "4f", 0.25, 0.25, 0.5]], "relaxed_in": "r²SCAN", "starting_structure": "a calculated one from the Alexandria database"}, "ground_state": {"method": "r²SCAN", "program": "our DFT code", "energy_above_hull_meV_per_atom": 37, "magnetic_order": "ferromagnetic", "kind_of_order_is_decided_in_this_method": false}, "notes_on_the_results": {"notes": ["Within 1.5 eV of the Fermi level the density of states, per eV and atom and averaged over about 0.1 eV, is highest (1.05) at −0.80 eV. It stays above half of that from −1.83 to +0.42 eV. Within 1.5 eV of the Fermi level it is lowest (0.32) at +0.65 eV.", "The remaining notes are on the crystal's structure and ground state.", "The magnetic order is undecided, since the lowest states are too close to rank with confidence. DFT often gives a metal weak moments that the real one lacks, so this one's may not be real."]}, "run_times": {"this_property": ["Our DFT code, r²SCAN single point with density of states (12 atoms, 8×8×8 k-mesh, 14×14×14 k-mesh for the density of states, spin-polarised): 2.3 min on 16 vCPUs (Intel Xeon)."]}}